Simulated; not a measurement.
{"formula": "BaSrGaGeN", "space_group": "P2_1/m", "property": "lattice thermal conductivity", "of": {"temperature_K": 600}, "method": {"name": "the phonons' Boltzmann equation with three-phonon, four-phonon and isotope scattering but none by electrons, and wave-like tunnelling between branches, on forces from r²SCAN+rVV10", "program": "The DFT code, phono3py 4.13 and FourPhonon 1.3, with our own scripts for the force constants", "known_error": "In our test of r²SCAN near 300 K on 7 crystals with such strongly damped phonons, it was typically a factor of 1.4 from the measured value, and mostly too low. None of those was a metal or a magnet, or held hydrogen."}, "notes": ["Ba and Sr are ordered here on sites with like surroundings, over which a real sample may mix them at random. The conductivity is the ordered model's. Scattering by disorder is left out, so the disordered alloy's may be several times lower, above all where it mixes unlike masses.", "The conductivity is a mean over directions, for the perfect lattice as it is at 0 K, whether or not that survives to this temperature.", "The force constants were fitted to the forces in 142 randomly displaced supercells, without the long-range forces of Born charges, for which the crystal's gap in r²SCAN+rVV10 is too narrow.", "The strongest bonds set the cubic forces' share, which says little of a loosely held atom.", "The carriers' medians are weighted by the heat that each mode carries, and that of the free path needn't be the product of the other two. These medians follow whichever modes still carry the heat, so more scattering can raise them.", "The carriers' speed along a direction is only its part that way, and the figures that name no direction are of the mean.", "Branches are counted from the lowest at each wavevector.", "The phonons' mesh has 945 wavevectors, and a listed mode's share of the heat is that of all its equivalent wavevectors together. The modes nearest Γ also stand for the longer waves that the mesh misses, so their shares, and those of the lowest frequencies, depend on the mesh.", "Tunnelling between branches is in the conductivity, and is left out of the shares of the heat and of the medians.", "As calculated, the crystal has no gap, or one of under 0.1 eV. Heat that electrons carry, which is most of a good metal's, is left out, and so is their scattering of phonons.", "The heat capacity and the diffusivity too are the vibrations' alone.", "Wavevectors q are in the reciprocal axes of the conventional cell."], "caution": "Some of these results are doubtful; see the notes after them.", "structure": {"cell": {"a": 7.057, "b": 4.111, "c": 9.007, "beta": 108.74}, "sites": [["Ba", "2e", 0.2078, 0.25, 0.4621], ["Sr", "2e", 0.1854, 0.25, 0.881], ["Ga", "2e", 0.5362, 0.25, 0.236], ["Ge", "2e", 0.6692, 0.25, 0.8103], ["N", "2e", 0.8179, 0.25, 0.3172]], "relaxed_in": "r²SCAN+rVV10", "starting_structure": "a calculated one from the Open Quantum Materials Database"}, "values": {"conductivity_W_per_m_K": 1.6, "conductivity_by_axis_W_per_m_K": {"a": 1.3, "b": 2.2, "c": 1.1}, "principal_conductivities_W_per_m_K": [1.0, 1.5, 2.2], "isotopically_pure_conductivity_W_per_m_K": 1.6, "conductivity_in_100_nm_grains_W_per_m_K": 1.3, "conductivity_by_axis_within_one_100_nm_grain_W_per_m_K": {"a": 0.95, "b": 1.9, "c": 0.84}, "frequency_below_which_heat_is_carried_in_100_nm_grains_cm-1": {"50%": 52, "90%": 108}, "percent_of_heat_by_the_lowest_three_branches_in_100_nm_grains": 68, "lattice_thermal_diffusivity_mm2_per_s": 0.96, "isochoric_heat_capacity_MJ_per_m3_K": 1.64, "heat_carriers": {"median_free_path_nm": 15, "median_speed_km_per_s": 2.2, "median_lifetime_ps": 6.5, "percent_of_heat_capacity_that_carries_half_the_heat": 1.1}, "heat_carriers_along_the_best_direction": {"median_speed_km_per_s": 1.6, "median_lifetime_ps": 5.1, "percent_of_heat_capacity_that_carries_half_the_heat": 1.5}, "heat_carriers_along_the_worst_direction": {"median_speed_km_per_s": 1.4, "median_lifetime_ps": 9.6, "percent_of_heat_capacity_that_carries_half_the_heat": 0.37}, "frequency_below_which_heat_is_carried_cm-1": {"50%": 44, "90%": 96}, "percent_of_heat_by_frequency_cm-1": {"0 to 20": 10, "20 to 40": 35, "40 to 60": 23, "60 to 80": 15, "80 to 100": 8, "100 to 120": 3, "120 to 140": 2, "over 140": 4}, "percent_of_heat_by_branch": {"1": 22, "2": 28, "3": 25, "4": 5, "5": 4, "6": 2, "7 to 30": 15}, "modes_that_carry_the_most_heat": [{"branch": 3, "at": "q = (0, 1/15, 0)", "equivalent_wavevectors": 2, "frequency_cm-1": 26, "speed_km_per_s": 4.6, "lifetime_ps": 32, "percent_of_heat": 3.1}, {"branch": 3, "at": "q = (0, 0, 1/7)", "equivalent_wavevectors": 2, "frequency_cm-1": 22, "speed_km_per_s": 4.1, "lifetime_ps": 32, "percent_of_heat": 2.5}, {"branch": 2, "at": "q = (0, 1/15, 1/7)", "equivalent_wavevectors": 4, "frequency_cm-1": 21, "speed_km_per_s": 2.7, "lifetime_ps": 38, "percent_of_heat": 2.2}, {"branch": 3, "at": "q = (1/9, 1/15, 0)", "equivalent_wavevectors": 4, "frequency_cm-1": 33, "speed_km_per_s": 4.1, "lifetime_ps": 16, "percent_of_heat": 2.1}, {"branch": 2, "at": "q = (1/9, 0, 0)", "equivalent_wavevectors": 2, "frequency_cm-1": 14, "speed_km_per_s": 2.5, "lifetime_ps": 61, "percent_of_heat": 1.8}, {"branch": 3, "at": "q = (1/9, 0, 0)", "equivalent_wavevectors": 2, "frequency_cm-1": 23, "speed_km_per_s": 4.1, "lifetime_ps": 22, "percent_of_heat": 1.7}, {"branch": 3, "at": "q = (1/9, 0, −1/7)", "equivalent_wavevectors": 2, "frequency_cm-1": 24, "speed_km_per_s": 3.7, "lifetime_ps": 23, "percent_of_heat": 1.5}, {"branch": 2, "at": "q = (1/9, 1/15, −1/7)", "equivalent_wavevectors": 4, "frequency_cm-1": 21, "speed_km_per_s": 2.4, "lifetime_ps": 30, "percent_of_heat": 1.4}], "heat_capacity_weighted_anharmonic_linewidth_percent_of_frequency": 4.7, "cubic_forces_at_classical_thermal_displacements_percent_of_harmonic": 28, "four_phonon_percent_of_heat_carrying_phonons_scattering": 11, "tunnelling_percent_of_conductivity": 10}, "ground_state": {"method": "r²SCAN+rVV10", "program": "dft", "energy_above_hull_meV_per_atom": 19, "magnetic_order": "none"}, "notes_on_the_results": {"notes": ["The direction of the lowest principal value lies 25° from c.", "The conductivity would be 14% higher without four-phonon scattering, and 1% lower in the relaxation-time approximation.", "Our own correction for the longest sound waves, which phono3py's mesh samples poorly, gives 11% of the conductivity.", "The grains' walls are taken to scatter every phonon. The conductivity in grains includes 0.16 W/(m K) of tunnelling, which was calculated again with the walls' scattering added to the modes' widths. The values by axis within one grain include tunnelling.", "Tunnelling isn't calculated again for the mean values without four-phonon scattering and with one isotope of each element, but is held at 0.16 W/(m K).", "By the fitted force constants, the lowest optical mode at Γ is 62 cm⁻¹, with 34% of its kinetic energy on Sr, 32% on Ga, 19% on Ba and 14% on Ge; and the lowest mode of the waves that double the cell, at q = (0, 0, 1/2), is 37 cm⁻¹, moving the atoms mostly along a, with 46% of its kinetic energy on Ba, 21% on Ga, 17% on Ge and 12% on Sr. Under 40 cm⁻¹ the fit can be off by tens of cm⁻¹, and can hide a weak instability. A mode can be low because its atoms are heavy, so these shares needn't show which atom is held most loosely.", "At 600 K its phonons are strongly damped. Heat then also shifts their frequencies, which is left out, and can change the value by a third or more.", "A separate calculation of its harmonic spectrum, by frozen waves, found no imaginary mode at its own wavevectors.", "The remaining notes are on the crystal's structure and ground state.", "In r²SCAN+rVV10, a gap as narrow as this crystal's is often half the real one, or less."]}, "run_times": {"this_property": ["Drawing of randomly displaced supercells: 1 s on 4 vCPUs (AMD EPYC).", "r²SCAN+rVV10 single point, 146 runs: from 16 s (40 atoms, 24 k-points) to 62 s (50 atoms, 40 k-points) on 16 vCPUs (AMD EPYC), summing to 67 min.", "phono3py and FourPhonon, phonon Boltzmann transport with three-phonon scattering and randomly sampled four-phonon processes, after a fit of force constants to given forces (10 atoms, 945 three-phonon q-points): 5.9 min on 16 vCPUs (AMD EPYC).", "Together these used 19 vCPU-hours."]}}